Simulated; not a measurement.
{"formula": "YCoSi2", "space_group": "P2_1/m", "property": "relaxed structure and formation energy", "method": {"name": "r²SCAN", "program": "dft", "known_error": "On magnetic metals in our tests, it missed measured formation enthalpies by 0.08 eV per atom and volumes by 2% on average. Its competing phases and elements may have used any of our builds. Put on one zero, their energies agreed within 0.13 meV per atom in nine of ten, but about one magnetic run in fifty ended in another state."}, "notes": ["A learned potential took the relaxation's first steps, and DFT finished it. No distortion of lower symmetry was looked for, except any that an order of spins or orbitals brings, so the crystal may be unstable against one.", "The hull is built from a list of measured and predicted phases of these elements, in the same method. Most of those were relaxed by a learned potential and then loosely by DFT, which in a few left the potential's cell as it was.", "In our tests the cohesive energies of 22 transition metals missed by 0.4 eV per atom on average, and a compound carries its elements' errors in proportion.", "The states at the Fermi level are averaged over about 0.1 eV.", "A label such as Si1 counts that element's sites, in the structure's order.", "The formation energy is relative to hcp Y (ferromagnetic in r²SCAN, unlike the real metal; the moments lower that metal by about 40 meV per Y atom), ferromagnetic fcc Co (lower in r²SCAN than its usual form) and diamond Si.", "r²SCAN puts the magnetic metals Cr, Fe and Co too low in energy beside many of their compounds, so one that has been made can seem unstable, most of all where that element is among its competing phases. In our tests, the formation energies of CoSb, Co₂P, Zr₂Co, HfCo₂, FeGe, FeSi and Cr₃Si lay about 0.1 to 0.2 eV per atom above measured ones, but those of Pt's alloys with Cr or Fe (CrPt₃, FePt, FePt₃ and Fe₃Pt) lay about as far below.", "r²SCAN can give a metal moments that are too large, or that the real one lacks, and can choose the wrong order."], "values": {"formation_energy_eV_per_atom": -0.751, "energy_above_hull_meV_per_atom": 0, "cohesive_energy_eV_per_atom": 5.3, "band_gap_eV": 0.0, "states_at_fermi_level_per_eV_per_atom": 0.37, "unenhanced_sommerfeld_coefficient_mJ_per_K2_per_mol_of_atoms": 0.86, "density_g_per_cm3": 5.25, "volume_Å3_per_atom": 16.13, "magnetic_order": "ferromagnetic", "kind_of_order_is_decided_in_this_method": true, "net_moment_μB_per_formula_unit": 0.62, "dimensions_of_bonding": 3, "is_polar": false, "nearest_neighbours_Å": {"Co–Si": 2.24, "Y–Si": 2.9}, "neighbours": {"Y": "9 Si at 2.90 to 3.18 Å and 3 Co (2 at 3.05 and 1 at 3.21 Å) [1 more Si at 3.42 Å]", "Co": "5 Si at 2.24 to 2.31 Å, 2 Co at 3.04 Å and 3 Y (2 at 3.05 and 1 at 3.21 Å)", "Si1": "1 Co at 2.26 Å, 2 Si at 2.45 Å and 6 Y at 2.99 to 3.18 Å", "Si2": "4 Co (1 at 2.24, 2 at 2.28 and 1 at 2.31 Å), 2 Si at 2.50 Å and 3 Y (1 at 2.90 and 2 at 2.99 Å) [1 more Y at 3.42 Å]"}, "shortest_distances_of_other_pairs_Å": {"Y–Y": 3.74}, "lowest_mixture_of_other_formulas": [{"formula": "Y2Co3Si5", "space_group": "C2/c", "share_of_atoms": 0.833, "formation_energy_eV_per_atom": -0.712, "structure_is_from": "the Materials Project"}, {"formula": "YSi", "space_group": "Cmcm", "share_of_atoms": 0.167, "formation_energy_eV_per_atom": -0.9, "structure_is_from": "the Materials Project"}], "energy_above_that_mixture_meV_per_atom": -8}, "structure": {"cell": {"a": 4.218, "b": 3.953, "c": 7.949, "beta": 103.17}, "sites": [["Y", "2e", 0.1011, 0.25, 0.2053], ["Co", "2e", 0.3778, 0.25, 0.6163], ["Si", "2e", 0.4563, 0.25, 0.907], ["Si", "2e", 0.8224, 0.25, 0.5067]], "relaxed_in": "r²SCAN", "before_relaxation": {"source": "a guess, made by putting other elements into another crystal's structure, and relaxing or resizing it with learned potentials", "space_group": "P2_1/m", "cell": {"a": 4.227, "b": 3.941, "c": 7.927, "beta": 103.08}, "sites": [["Y", "2e", 0.1024, 0.25, 0.203], ["Co", "2e", 0.3797, 0.25, 0.6133], ["Si", "2e", 0.4482, 0.25, 0.9054], ["Si", "2e", 0.8244, 0.25, 0.5063]]}}, "notes_on_the_results": {"notes": ["Another structure of this formula, one from the Materials Project in space group Cmcm, lies 2 meV per atom above the crystal, which counts as a tie, and has nearly the same volume.", "The relaxed crystal is itself among the listed phases, one built by analogy with a form of TbFeSi₂."]}, "run_times": {"relaxation_and_ground_state": ["The learned potential PET-OMat, first guess at the structure, which DFT may not use (8 atoms): 8 s on 4 vCPUs (AMD EPYC).", "r²SCAN single point, 9 runs (8 atoms): from 9 s (270 k-points, light settings) to 27 s (270 k-points, spin-polarised, light settings) on 4 vCPUs (AMD EPYC), summing to 2.6 min.", "r²SCAN single point, 11 runs (spin-polarised): from 11 s (16 atoms, 140 k-points, light settings) to 50 s (32 atoms, 168 k-points) on 16 vCPUs (AMD EPYC), summing to 4.1 min.", "r²SCAN relaxation, 3 runs (spin-polarised): from 24 s (8 atoms, 320 k-points, 6 steps) to 81 s (32 atoms, 168 k-points, 5 steps) on 16 vCPUs (AMD EPYC), summing to 2.3 min.", "r²SCAN single point, 2 runs (16 atoms, spin-polarised, light settings): 15 s (140 k-points) and 35 s (144 k-points) on 16 vCPUs (AMD EPYC).", "r²SCAN single point with band energies (8 atoms, 672 k-points, bands at 459 k-points, spin-polarised): 24 s on 16 vCPUs (AMD EPYC).", "Together these used 2.2 vCPU-hours."]}}